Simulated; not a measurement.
{"formula": "Cd4P2I3", "space_group": "Pbca", "property": "the gap, split-off energies, and Rashba and valley splittings of an insulator", "method": {"name": "a study of the band edges with spin–orbit coupling, starting from the crystal as relaxed in r²SCAN+rVV10", "program": "dft", "settings": {"functional": "r2SCAN"}, "run_in": "r²SCAN with spin–orbit coupling", "as_run": ["The DFT code calculated the crystal again in r²SCAN with spin–orbit coupling, self-consistently and with no atom moved."], "in_general": "The DFT code finds the band edges self-consistently with spin–orbit coupling, on the ground state's structure. A Rashba or other linear coefficient is half the slope at which the spins' branches part, from where time reversal joins them. In r²SCAN, split-off energies lie typically 5% under the measurements in Carrier and Wei (arXiv:cond-mat/0403409). One giant Rashba splitting matches Sakano's photoemission (arXiv:1205.3005). The gaps are too narrow. The DFT code gives the levels and spins. Our own scripts take their differences and slopes, and take the crystal field out of a split-off energy by Hopfield's model."}, "notes": ["The DFT code calculated the crystal again in r²SCAN with spin–orbit coupling, self-consistently and with no atom moved.", "The crystal has an inversion, which with time reversal keeps every level twofold, so no band's spins are split."], "structure": {"cell": {"a": 12.62, "b": 12.927, "c": 12.706}, "sites": [["Cd", "8c", 0.0418, 0.2142, 0.0709], ["Cd", "8c", 0.0879, 0.0614, 0.791], ["Cd", "8c", 0.0941, 0.516, 0.9288], ["Cd", "8c", 0.203, 0.5908, 0.5759], ["P", "8c", 0.0531, 0.5467, 0.4515], ["P", "8c", 0.0957, 0.1026, 0.5971], ["I", "8c", 0.0628, 0.7468, 0.6756], ["I", "8c", 0.1842, 0.0765, 0.2457], ["I", "8c", 0.2472, 0.6808, 0.9288]], "relaxed_in": "r²SCAN+rVV10", "starting_structure": "a measured one from the Crystallography Open Database"}, "values": {"band_gap_with_spin–orbit_coupling_in_r²SCAN_in_eV": 1.95, "split-off_energy_of_the_valence_edge_in_r²SCAN_in_eV": null, "spin_splitting_at_the_valence_edge_in_r²SCAN_in_meV": 0, "linear_coefficient_of_the_valence_edge's_spin_splitting_in_r²SCAN_in_eV_Å": 0, "share_of_Rashba's_pattern_in_the_valence_edge's_spins_in_r²SCAN_in_%": 0, "share_of_the_valence_edge's_spins_on_one_axis_in_r²SCAN_in_%": null, "overall_share_of_the_valence_edge's_spins_on_one_axis_in_r²SCAN_in_%": null, "split-off_energy_of_the_conduction_edge_in_r²SCAN_in_eV": null, "spin_splitting_at_the_conduction_edge_in_r²SCAN_in_meV": 0, "linear_coefficient_of_the_conduction_edge's_spin_splitting_in_r²SCAN_in_eV_Å": 0, "share_of_Rashba's_pattern_in_the_conduction_edge's_spins_in_r²SCAN_in_%": 0, "share_of_the_conduction_edge's_spins_on_one_axis_in_r²SCAN_in_%": null, "overall_share_of_the_conduction_edge's_spins_on_one_axis_in_r²SCAN_in_%": null, "valley_splitting_of_the_valence_edge_in_r²SCAN_in_meV": 0}, "notes_on_the_results": {"notes": ["Band gap with the coupling: 1.95 eV, indirect, from a point near k = (0.48, 0.5, 0.5) to Γ, against 2.01 eV without it. At the conduction edge's k-point the direct gap is only 16 meV wider. Here k is in the reciprocal axes of the conventional cell.", "Without the coupling, neither edge is a threefold level that lies clear of the other bands, so no split-off energy is given."]}, "run_times": {"this_calculation": ["r²SCAN single point, 2 runs (72 atoms): 52 s (4 k-points) and 78 s (3×3×3 k-mesh) on 16 vCPUs.", "r²SCAN single point with band energies, 2 runs (72 atoms, 4 k-points): 50 s (bands at 4 k-points) and 3.4 min (bands at 39 k-points) on 16 vCPUs.", "r²SCAN+SOC single point with band energies (72 atoms, 4 k-points, with a search for the band edges over many further k-points): 5.0 min on 16 vCPUs (Intel Xeon).", "Together these used 3.1 vCPU-hours."]}}